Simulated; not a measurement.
{"formula": "BaMn2O(PO4)2", "space_group": "C2", "property": "a calculation that gave no result", "of": {"calculation": "a switching path"}, "method": {"name": "a switching path, for the crystal as relaxed in r²SCAN+U (U = 1.7 eV on Mn)", "program": "The DFT code for the ground state"}, "notes": ["The remaining notes are on the crystal's structure and ground state.", "In our tests on oxides, the gap in r²SCAN with a U missed measured ones by 0.5 eV on average, and was about as often too wide as too narrow.", "r²SCAN+U can choose the wrong magnetic order, or give one to a crystal that really has none."], "caution": "The crystal's structure or ground state is in some doubt; see the notes after the results.", "structure": {"cell": {"a": 8.943, "b": 4.941, "c": 8.475, "beta": 94.86}, "sites": [["Ba", "2a", 0, 0, 0], ["Mn", "4c", 0.1455, 0.4988, 0.6188], ["P", "4c", 0.166, 0.482, 0.2549], ["O", "2b", 0, 0.6784, 0.5], ["O", "4c", 0.006, 0.4436, 0.7854], ["O", "4c", 0.2125, 0.3467, 0.4187], ["O", "4c", 0.2011, 0.7869, 0.2566], ["O", "4c", 0.2524, 0.8303, 0.8668]], "relaxed_in": "r²SCAN+U (U = 1.7 eV on Mn)", "starting_structure": "a calculated one from the Materials Project"}, "ground_state": {"method": "r²SCAN+U", "program": "dft", "energy_above_hull_meV_per_atom": 30, "magnetic_order": "ferromagnetic", "kind_of_order_is_decided_in_this_method": false}, "notes_on_the_results": {"notes": ["The reference, a non-polar structure from which the polarisation would be measured, couldn't be relaxed, or changed too far as it relaxed. Of four possible references that were found, DFT was given only the one that a learned potential, PET-OMat, chose after relaxing each itself. No value here is the potential's.", "The remaining notes are on the crystal's structure and ground state.", "The magnetic order is undecided, since the lowest states are too close to rank with confidence."]}, "run_times": {"this_calculation": ["The learned potential PET-OMat, screening of polarisation-switching paths (14 atoms, 4 paths): 18 s on 4 vCPUs (Intel Xeon).", "r²SCAN+U relaxation, with its SCF unconverged (14 atoms, 48 k-points, spin-polarised, 3 steps): 1.7 min on 16 vCPUs (AMD EPYC).", "r²SCAN+U relaxation, unconverged (14 atoms, 48 k-points, spin-polarised, 40 steps): 22 min on 16 vCPUs (AMD EPYC).", "r²SCAN+U relaxation (14 atoms, 48 k-points, spin-polarised, 3 steps): 48 s on 16 vCPUs (Intel Xeon).", "r²SCAN+U single point (14 atoms, 240 k-points, spin-polarised): 44 s on 16 vCPUs (AMD EPYC).", "Together these used 6.6 vCPU-hours."]}}